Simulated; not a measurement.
{"series": "CH3NC(CH2)NCH3*, on the clean faces of conductors", "what_changes": "the face", "about": "These values are gathered from the members' own records, and the series may have further members that aren't given here. A pair of members is compared in the methods that have both. The methods disagree on it if two put it in opposite orders, each by more than any stated margin, and it's otherwise too close to tell if one is within that margin. Signs are counted likewise. A percentage is null where the mean size is within the margin. Agreement between methods doesn't show that they're right.", "quantities": [{"quantity": "the energy of 4 CH4(g) + 2 NH3(g) → CH3NC(CH2)NCH3* + 7 H2(g), in eV", "methods_and_checks": ["Plane-wave PAW DFT. rev-vdW-DF2 made the structures and vibrations, from starts that learned potentials proposed, and r²SCAN+rVV10, optB88-vdW and RPBE are single points on those structures. optB88-vdW is close kin to rev-vdW-DF2, so their agreement shows little, and RPBE has no dispersion, so it binds large fragments too weakly. A star marks what is adsorbed. Each fragment is alone in its cell on a clean face, where a film that grows is crowded and rough. Energies are electronic, with no zero-point energy unless they say so. Against 9 binding energies of H, O and small molecules on Ru, Rh and Ir, derived from measurements, the mean absolute error was 0.33 eV (29% of the mean size) in rev-vdW-DF2, 0.49 (43%) in r²SCAN+rVV10, 0.33 (29%) in optB88-vdW and 0.29 (25%) in RPBE. In rev-vdW-DF2, all of them were too strong. RPBE's error is mostly that of NH₃ and two alkanes, which it binds too weakly or not at all. In rev-vdW-DF2, 7 differences between them of over 0.2 eV (0.61 on average) were 25% off, and 100% had the right sign. So rev-vdW-DF2 missed our pass mark (0.2 eV and 25%, with differences under 50% off and 85% right in sign). Trends between faces are barely tested. No measured case had a halogen, a precursor or a large ligand, or was on Mo or a compound."], "members": [{"member": "CoSi₂(111)", "rev-vdW-DF2": 3.6, "r²SCAN+rVV10": 4.01, "optB88-vdW": 3.5, "RPBE": 5.78}, {"member": "IrSi(011)", "rev-vdW-DF2": 3.44, "r²SCAN+rVV10": 3.79, "optB88-vdW": 3.39, "RPBE": 5.61}, {"member": "MnP-type RhSi(011)", "rev-vdW-DF2": 3.57, "r²SCAN+rVV10": 4.07, "optB88-vdW": 3.43, "RPBE": 5.68}, {"member": "NiSi₂(111)", "rev-vdW-DF2": 3.53, "r²SCAN+rVV10": 4.04, "optB88-vdW": 3.38, "RPBE": 5.56}, {"member": "Ru(10-11)", "rev-vdW-DF2": 2.49, "r²SCAN+rVV10": 2.87, "optB88-vdW": 2.53, "RPBE": 5.1}, {"member": "θ-CuAl₂(101)", "rev-vdW-DF2": 3.63, "r²SCAN+rVV10": 4.26, "optB88-vdW": 3.42, "RPBE": 5.66}], "agreement": {"margin": 0.05, "all methods but RPBE": {"on_each_member's_sign": {"agree": 6, "disagree": 0}, "on_each_pair's_order": {"agree": 6, "disagree": 2, "too_close_to_tell": 7}}, "all methods": {"on_each_member's_sign": {"agree": 6, "disagree": 0}, "on_each_pair's_order": {"agree": 6, "disagree": 2, "too_close_to_tell": 7}}, "r²SCAN+rVV10 against rev-vdW-DF2": {"on_each_member's_sign": {"agree": 6, "disagree": 0}, "on_each_pair's_order": {"agree": 11, "disagree": 0, "too_close_to_tell": 4}, "mean_difference": 0.463, "mean_absolute_difference_as_percent_of_the_mean_size": 13.7, "mean_absolute_difference_in_changes_between_members_as_percent_of_their_mean_size": 30.2}, "optB88-vdW against rev-vdW-DF2": {"on_each_member's_sign": {"agree": 6, "disagree": 0}, "on_each_pair's_order": {"agree": 7, "disagree": 0, "too_close_to_tell": 8}, "mean_difference": -0.102, "mean_absolute_difference_as_percent_of_the_mean_size": 3.4, "mean_absolute_difference_in_changes_between_members_as_percent_of_their_mean_size": 25.6}, "RPBE against rev-vdW-DF2": {"on_each_member's_sign": {"agree": 6, "disagree": 0}, "on_each_pair's_order": {"agree": 9, "disagree": 0, "too_close_to_tell": 6}, "mean_difference": 2.19, "mean_absolute_difference_as_percent_of_the_mean_size": 64.8, "mean_absolute_difference_in_changes_between_members_as_percent_of_their_mean_size": 54.8}}}]}